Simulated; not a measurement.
{"formula": "Li3ZnGa", "space_group": "P2_1/m", "property": "relaxed structure and formation energy", "method": {"name": "r²SCAN", "program": "dft", "known_error": "On alloys and other crystals with few anions or none in our tests, it missed measured formation enthalpies by 0.05 eV per atom and volumes by 1.5% on average. Its competing phases and elements may have used any of our builds. Put on one zero, their energies agreed within 0.13 meV per atom in nine of ten, but about one magnetic run in fifty ended in another state."}, "notes": ["A learned potential took the relaxation's first steps, and DFT finished it. No distortion of lower symmetry was looked for, except any that an order of spins or orbitals brings, so the crystal may be unstable against one.", "The hull is built from a list of measured and predicted phases of these elements, in the same method. Most of those were relaxed by a learned potential and then loosely by DFT, which in a few left the potential's cell as it was.", "The states at the Fermi level are averaged over about 0.1 eV.", "A label such as Li1 counts that element's sites, in the structure's order.", "The formation energy is relative to bcc Li, hcp Zn and α-Ga.", "Our list of phases has no other structure of this formula, so none was compared."], "structure": {"cell": {"a": 5.237, "b": 4.306, "c": 6.786, "beta": 102.9}, "sites": [["Li", "2e", 0.0564, 0.25, 0.347], ["Li", "2e", 0.2531, 0.25, 0.7586], ["Li", "2e", 0.4402, 0.25, 0.1572], ["Zn", "2e", 0.6289, 0.25, 0.559], ["Ga", "2e", 0.8576, 0.25, 0.944]], "relaxed_in": "r²SCAN", "before_relaxation": {"source": "a calculated one from the Alexandria database", "space_group": "P2_1/m", "cell": {"a": 5.207, "b": 4.392, "c": 6.854, "beta": 103.41}, "sites": [["Li", "2e", 0.0562, 0.25, 0.3462], ["Li", "2e", 0.2521, 0.25, 0.754], ["Li", "2e", 0.4419, 0.25, 0.1539], ["Zn", "2e", 0.6334, 0.25, 0.5539], ["Ga", "2e", 0.8535, 0.25, 0.9444]]}}, "values": {"formation_energy_eV_per_atom": -0.273, "energy_above_hull_meV_per_atom": 5, "cohesive_energy_eV_per_atom": 2.08, "band_gap_eV": 0.0, "states_at_fermi_level_per_eV_per_atom": 0.23, "unenhanced_sommerfeld_coefficient_mJ_per_K2_per_mol_of_atoms": 0.55, "density_g_per_cm3": 3.47, "volume_Å3_per_atom": 14.92, "magnetic_order": "none", "dimensions_of_bonding": 3, "is_polar": false, "nearest_neighbours_Å": {"Zn–Zn": 2.57, "Li–Li": 2.62, "Zn–Ga": 2.62, "Li–Zn": 2.63}, "neighbours": {"Li1": "7 Li (4 at 2.62 to 2.75 and 3 at 3.14 to 3.20 Å), 4 Zn (2 at 2.70, 1 at 2.92 and 1 at 3.02 Å) and 3 Ga (1 at 2.70 and 2 at 3.02 Å)", "Li2": "1 Zn at 2.63 Å, 4 Ga (1 at 2.65, 2 at 3.09 and 1 at 3.13 Å) and 6 Li at 2.66 to 2.75 Å", "Li3": "7 Li (4 at 2.62 to 2.67 and 3 at 3.19 to 3.20 Å), 4 Ga (2 at 2.66, 1 at 2.88 and 1 at 3.07 Å) and 3 Zn (1 at 2.68 and 2 at 2.96 Å)", "Zn": "2 Zn at 2.57 Å, 1 Ga at 2.62 Å and 8 Li at 2.63 to 3.02 Å", "Ga": "1 Zn at 2.62 Å, 2 Ga at 2.63 Å and 11 Li at 2.65 to 3.13 Å"}, "lowest_mixture_of_other_formulas": [{"formula": "Li2Ga", "space_group": "Cmcm", "share_of_atoms": 0.6, "formation_energy_eV_per_atom": -0.323, "structure_is_from": "the Materials Project"}, {"formula": "LiZn", "space_group": "Fd-3m", "share_of_atoms": 0.4, "formation_energy_eV_per_atom": -0.21, "structure_is_from": "the Materials Project"}], "energy_above_that_mixture_meV_per_atom": 5}, "notes_on_the_results": {"notes": ["The relaxed crystal is itself among the listed phases, one from Alexandria.", "No moments survive from a start with parallel spins."]}, "run_times": {"relaxation_and_ground_state": ["The learned potential PET-MAD, first guess at the structure, which DFT may not use (10 atoms): 9 s on 4 vCPUs (AMD EPYC).", "r²SCAN single point, 2 runs (10 atoms): 5 s (224 k-points, light settings) and 7 s (60 k-points, spin-polarised) on 4 vCPUs (AMD EPYC).", "r²SCAN single point, 2 runs (10 atoms): 7 s (224 k-points, spin-polarised, light settings) and 9 s (576 k-points) on 16 vCPUs (Intel Xeon).", "r²SCAN relaxation, 2 runs (10 atoms): 6 s (240 k-points, 6 steps) and 7 s (576 k-points, 4 steps) on 16 vCPUs (AMD EPYC).", "r²SCAN single point with band energies (10 atoms, 288 k-points, bands at 420 k-points): 6 s on 16 vCPUs (AMD EPYC).", "Together these used 11 vCPU-minutes."]}}